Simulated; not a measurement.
{"formula": "La4Ni3O10", "space_group": "Cmce", "property": "phonon spectrum", "method": {"name": "harmonic phonons by finite displacements in r²SCAN+U", "program": "Our DFT code for the forces and phonopy 4.13 for the interpolation, with our own scripts for the force constants and sums", "known_error": "In our tests of r²SCAN, 11 of 136 crystals with a measured structure had an imaginary mode, and in 7 crystals whose lowest mode was at 20i to 73i cm⁻¹, VASP's lay within 9 cm⁻¹ of it."}, "notes": ["The force constants are from frozen waves at 6 distinct wavevectors, on a superlattice that is at least 10 Å across. The softest waves were calculated again with more k-points.", "The electrons are smeared by 0.15 eV, which weakens any anomaly that comes from the Fermi surface.", "The zone's boundary is listed only where a wave doubles the cell.", "r²SCAN can invent an imaginary mode in a magnetic metal: in our test it gave a stable ferromagnet (hcp Co) a large one, in two programs.", "The k-points can move a metal's low modes far: in our tests a denser mesh raised one by half in one metal, and made a large imaginary one real in another.", "The spectrum is that of this magnetic state, and weak moments that the real metal lacks could hide an instability.", "The dispersion's lines are in the reciprocal axes of the conventional cell, and run from Γ up to the wave that doubles the primitive cell. A point with * is interpolated, which is least sure for the lowest branches, and can make a real mode imaginary. Only the lowest and the highest modes are listed, and … stands for the rest.", "A negative frequency is an imaginary one.", "Wavevectors q are in the reciprocal axes of the conventional cell. After ≡ comes the shortest equivalent one.", "The remaining notes are on the crystal's structure and ground state.", "r²SCAN+U can choose the wrong magnetic order, or give one to a crystal that really has none."], "caution": "Some of these results are doubtful; see the notes after them.", "structure": {"cell": {"a": 5.423, "b": 27.914, "c": 5.519}, "sites": [["La", "8f", 0, 0.0678, 0.4983], ["La", "8f", 0, 0.1989, 0.4891], ["Ni", "4a", 0, 0, 0], ["Ni", "8f", 0, 0.1388, 0.9979], ["O", "8e", 0.25, 0.0101, 0.25], ["O", "8e", 0.25, 0.1323, 0.25], ["O", "8e", 0.25, 0.3533, 0.25], ["O", "8f", 0, 0.0675, 0.9359], ["O", "8f", 0, 0.2165, 0.0443]], "relaxed_in": "r²SCAN+U (U = 2.4 eV on Ni)", "starting_structure": "a measured one from the Crystallography Open Database"}, "values": {"has_imaginary_modes": true, "most_imaginary_frequency_cm-1": -48, "most_imaginary_at": "q = (1, 0, 0) ≡ (0, 1, 0)", "highest_frequency_cm-1": 618, "optical_frequencies_at_gamma_cm-1": [-47, 56, 58, 65, 68, 76, 85, 89, 90, 101, 112, 115, 120, 120, 122, 123, 125, 136, 136, 140, 140, 143, 146, 146, 148, 153, 160, 160, 160, 164, 166, 171, 172, 181, 186, 191, 212, 212, 213, 218, 228, 232, 236, 243, 243, 248, 252, 254, 267, 279, 283, 289, 302, 303, 307, 309, 310, 315, 329, 329, 330, 331, 333, 336, 338, 344, 345, 347, 349, 355, 356, 365, 367, 370, 386, 386, 390, 398, 405, 410, 425, 433, 439, 440, 463, 466, 475, 481, 483, 485, 509, 559, 563, 568, 576, 606, 606, 615, 615], "frequencies_at_zone_boundary_cm-1": {"q = (1, 0, 0) ≡ (0, 1, 0)": [-48, 17, 35, 35, 42, 58, 64, 68, 69, 71, 79, 97, 99, 103, 105, 112, 120, 126, 130, 133, 136, 136, 137, 140, 142, 144, 146, 150, 154, 156, 163, 164, 173, 173, 179, 182, 184, 185, 189, 195, 198, 210, 228, 228, 233, 236, 237, 243, 252, 253, 263, 265, 280, 284, 285, 296, 298, 314, 315, 322, 322, 323, 324, 329, 332, 334, 335, 340, 345, 347, 347, 349, 352, 359, 364, 367, 371, 380, 389, 389, 406, 408, 410, 417, 427, 429, 431, 458, 474, 479, 481, 483, 494, 504, 559, 564, 568, 576, 606, 606, 615, 615], "q = (0, 0, 1/2)": [68, 68, 72, 72, 80, 80, 87, 87, 91, 91, 95, 95, 101, 101, 107, 107, 119, 119, 121, 121, 131, 131, 139, 139, 156, 156, 159, 159, 173, 173, 182, 182, 182, 182, 198, 198, 205, 205, 219, 219, 220, 220, 241, 241, 245, 245, 249, 249, 264, 264, 265, 265, 293, 293, 298, 298, 301, 301, 307, 307, 312, 312, 318, 318, 334, 334, 335, 335, 348, 348, 356, 356, 359, 359, 362, 362, 366, 366, 442, 442, 460, 460, 463, 463, 474, 474, 479, 479, 493, 493, 534, 534, 552, 552, 552, 552, 564, 564, 565, 565, 572, 572], "q = (1, 0, 1/2) ≡ (0, 1, 1/2)": [69, 69, 73, 73, 80, 80, 89, 89, 92, 92, 97, 97, 97, 97, 105, 105, 114, 114, 125, 125, 133, 133, 139, 139, 158, 158, 160, 160, 172, 172, 184, 184, 184, 184, 194, 194, 200, 200, 220, 220, 223, 223, 235, 235, 245, 245, 251, 251, 267, 267, 268, 268, 292, 292, 293, 293, 302, 302, 307, 307, 314, 314, 318, 318, 334, 334, 334, 334, 348, 348, 356, 356, 360, 360, 364, 364, 369, 369, 435, 435, 457, 457, 464, 464, 475, 475, 482, 482, 493, 493, 534, 534, 552, 552, 553, 553, 562, 562, 565, 565, 573, 573], "q = (1/2, 1/2, 1/2)": [69, 69, 73, 73, 85, 85, 85, 85, 91, 91, 103, 103, 108, 108, 122, 122, 125, 125, 129, 129, 143, 143, 144, 144, 173, 173, 174, 174, 180, 180, 187, 187, 197, 197, 214, 214, 229, 229, 234, 234, 247, 247, 251, 251, 266, 266, 269, 269, 272, 272, 285, 285, 286, 286, 296, 296, 296, 296, 298, 298, 300, 300, 318, 318, 322, 322, 330, 330, 346, 346, 349, 349, 355, 355, 359, 359, 365, 365, 372, 372, 439, 439, 446, 446, 464, 464, 465, 465, 477, 477, 477, 477, 484, 484, 564, 564, 566, 566, 606, 606, 606, 606], "q = (1/2, 1/2, 0)": [76, 76, 88, 88, 89, 89, 95, 95, 101, 101, 105, 105, 109, 109, 118, 118, 123, 123, 130, 130, 135, 135, 146, 146, 161, 161, 168, 168, 180, 180, 197, 197, 203, 203, 208, 208, 214, 214, 222, 222, 227, 227, 244, 244, 254, 254, 269, 269, 271, 271, 276, 276, 286, 286, 296, 296, 301, 301, 307, 307, 310, 310, 314, 314, 316, 316, 337, 337, 345, 345, 358, 358, 365, 365, 384, 384, 390, 390, 426, 426, 430, 430, 457, 457, 461, 461, 472, 472, 502, 502, 518, 518, 545, 545, 549, 549, 563, 563, 565, 565, 566, 566]}, "dispersion_cm-1": {"(ζ, 0, 0)": {"ζ = 0": [-47, 0, 0, 0, 56, 59, 65, 68, 76, 85, 89, 90, 101, 112, 115, 120, 120, "…", 568, 576, 606, 606, 615, 615], "ζ = 1/2*": [76, 77, 88, 88, 89, 90, 94, 96, 100, 104, 105, 106, 108, 109, 114, "…", 563, 563, 565, 566, 566, 566], "ζ = 1": [-48, 17, 35, 35, 42, 58, 64, 68, 69, 71, 79, 97, 99, 103, 105, "…", 576, 606, 606, 615, 615]}, "(0, ζ, 0)": {"ζ = 0": [-47, 0, 0, 0, 56, 59, 65, 68, 76, 85, 89, 90, 101, 112, 115, 120, 120, "…", 568, 576, 606, 606, 615, 615], "ζ = 1/2*": [-48, 14, 21, 36, 46, 51, 65, 65, 68, 82, 93, 98, 100, 100, 111, "…", 568, 576, 606, 606, 615, 615], "ζ = 1": [-48, 17, 35, 35, 42, 58, 64, 68, 69, 71, 79, 97, 99, 103, 105, "…", 576, 606, 606, 615, 615]}, "(0, 0, ζ)": {"ζ = 0": [-47, 0, 0, 0, 56, 59, 65, 68, 76, 85, 89, 90, 101, 112, 115, 120, 120, "…", 568, 576, 606, 606, 615, 615], "ζ = 1/4*": [47, 47, 47, 67, 73, 73, 78, 81, 86, 87, 89, 93, 107, 111, 113, "…", 571, 594, 595, 608, 608], "ζ = 1/2": [68, 68, 72, 72, 80, 80, 87, 87, 91, 91, 95, 95, 101, 101, 107, 107, 119, 119, 121, 121, 131, 131, 139, 139, 156, 156, 159, 159, 173, 173, "…", 552, 552, 552, 552, 564, 564, 565, 565, 572, 572]}}, "density_of_states": {"bin_width_cm-1": 40, "percent_of_modes": [0, 4, 11, 10, 9, 8, 8, 10, 11, 5, 3, 7, 4, 2, 5, 2], "percent_imaginary": 0.1}, "mean_frequency_cm-1": null, "zero_point_energy_meV_per_atom": null, "vibrational_entropy_J_per_K_mol_atoms": null, "isochoric_heat_capacity_J_per_K_mol_atoms": null}, "ground_state": {"method": "r²SCAN+U", "program": "our DFT code", "energy_above_hull_meV_per_atom": 0, "magnetic_order": "ferromagnetic", "kind_of_order_is_decided_in_this_method": false}, "notes_on_the_results": {"notes": ["There are imaginary modes at 2 of the 6 wavevectors that were calculated. The lowest calculated mode is 48i cm⁻¹ at the zone-boundary point q = (1, 0, 0) ≡ (0, 1, 0). It has 53% of its kinetic energy on La and 46% on O. O moves furthest. So the crystal, as calculated, would distort at 0 K, unless zero-point motion prevents it. Heat can make such a structure stable, which harmonic phonons can't show.", "The sums over the modes don't count as values, since they need every mode to be real. With every imaginary mode taken as a real one of the same size, the sums over the zone give a mean frequency of 285 cm⁻¹, a zero-point energy of 53.0 meV per atom, and at 298 K an entropy of 23.3 and a heat capacity of 20.9 J/(K·mol of atoms).", "It's calculated as a metal, without LO–TO splitting, so if the real crystal has a gap, the top of each band of modes may be too low.", "The forces are those of its calculated ferromagnetic order at 0 K.", "The remaining notes are on the crystal's structure and ground state.", "The magnetic order is undecided, since the lowest states are too close to rank with confidence.", "The crystal comes out as a metal with its U, which suits insulators: a U favours moments, and an order of charges or orbitals that would open a gap can be missed."]}, "run_times": {"this_property": ["Our DFT code, r²SCAN+U single point, 178 runs (spin-polarised): from 89 s (34 atoms, 160 k-points) to 16 min (68 atoms, 80 k-points) on 16 vCPUs (AMD EPYC), summing to 23 h.", "Our DFT code, r²SCAN+U single point, 17 runs (68 atoms, 120 k-points, spin-polarised): 6.8 to 9.6 min each on 32 vCPUs (AMD EPYC), summing to 2.3 h.", "phonopy, phonon spectrum and thermal properties from given force constants (34 atoms): 3 s on 4 vCPUs (AMD EPYC).", "phonopy, phonon density of states from given force constants (34 atoms): 3 s on 4 vCPUs (Intel Xeon).", "phonopy, phonon dispersion from given force constants (34 atoms): 2 s on 4 vCPUs (Intel Xeon).", "Together these used 443 vCPU-hours."]}}